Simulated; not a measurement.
{"formula": "HfNiRhIn", "space_group": "F-43m", "property": "magnetic ground state among collinear orders", "method": {"name": "r²SCAN", "program": "dft", "known_error": "On metals of V to Ni other than oxides and halides in our tests, it told rightly whether a magnet has a net moment or is an antiferromagnet in 82 of 96, made strong magnets' net moments 14% too large on average, and gave moments to 13 of 22 that have no magnetic order. Its competing phases and elements may have used any of our builds. Put on one zero, their energies agreed within 0.13 meV per atom in nine of ten, but about one magnetic run in fifty ended in another state."}, "notes": ["The moments are spins alone, and a site's is that within a sphere whose radius is about 0.4 of its atom's shortest bond.", "The values with spin–orbit coupling rest on a further run, with no atom moved and the spins started along c. All the others leave it out.", "Plain r²SCAN's moments in the antiferromagnetic metals that we tested were about right where the measured ones are large, but 1 to 2 μB too high where those are about 2 μB or less. Plain r²SCAN also gives moments, small or large, to many metals that have no magnetic order."], "caution": "Some of these results are doubtful; see the notes after them.", "structure": {"cell": {"a": 6.357}, "sites": [["Hf", "4a", 0, 0, 0], ["Ni", "4c", 0.25, 0.25, 0.25], ["Rh", "4d", 0.75, 0.75, 0.75], ["In", "4b", 0.5, 0.5, 0.5]], "relaxed_in": "r²SCAN", "starting_structure": "a calculated one from the Open Quantum Materials Database"}, "values": {"magnetic_order": "antiferromagnetic", "kind_of_order_is_decided_in_this_method": true, "net_moment_μB_per_formula_unit": 0.0, "site_moments_μB": {"Ni": [0.35, -0.35], "Rh": [0.03, -0.03]}, "with_spin_orbit": {"sizes_of_spin_moments_μB": {"Ni": 0.27}}, "without_it_on_the_same_k_points": {"sizes_of_spin_moments_μB": {"Ni": 0.3}}, "list_of_orders": [{"order": "the ground state's order (spins opposed in half of the Ni–Ni pairs at 4.49 Å)", "energy_meV_per_magnetic_atom": -5.1}, {"order": "no moments", "energy_meV_per_magnetic_atom": 0}]}, "ground_state": {"method": "r²SCAN", "program": "dft", "energy_above_hull_meV_per_atom": 51}, "notes_on_the_results": {"notes": ["By their coarse meshes of k-points, the list's energies can be several meV off.", "Spins are opposed in half of the Ni–Ni pairs at 4.49 Å and in all at 6.36 Å. The spins form alternating (111) layers, 3.7 Å apart. Only some starts reach its moments, and DFT often gives such a metal moments that the real one lacks, so this one's may not be real.", "This is the lowest state found from five collinear starts. The list's distances and energies, per Ni, are from rougher runs with fewer k-points, on the structure relaxed from parallel spins. With the full k-points, and relaxed only where that promised a gain, this state lies 4.6 meV per Ni below the state without moments. Relaxing this order promised next to no gain, so its structure is the one to which the parallel start relaxed."]}}